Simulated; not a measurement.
{"formula": "RbKCuAs", "space_group": "P2_1/m", "property": "spin–orbit splittings at the band edges", "method": {"name": "r²SCAN with spin–orbit coupling", "program": "dft", "known_error": "In our tests on 11 semiconductors with no atom heavier than tellurium, r²SCAN's split-off energies were typically 5% under the measured ones (in Carrier and Wei, arXiv:cond-mat/0403409), while its gaps are usually too narrow, and its spin splittings have had only one test against measurement (Sakano et al., arXiv:1205.3005)."}, "notes": ["The bands, and so the gap, were made self-consistent with spin–orbit coupling, with no atom moved.", "The crystal has an inversion, which with time reversal keeps every level twofold, so no band's spins are split.", "The remaining notes are on the crystal's structure and ground state.", "The gap in r²SCAN+rVV10 is typically 20 to 30% too narrow, by our tests."], "values": {"r²SCAN_gap_without_the_coupling_eV": 1.31, "r²SCAN_gap_with_the_coupling_eV": 1.31, "valence_top_at": "Γ", "conduction_bottom_at": "Γ", "valence_spin_splitting_meV": 0, "valence_spin_splitting_coefficient_α_eV_Å": 0, "conduction_spin_splitting_meV": 0, "conduction_spin_splitting_coefficient_α_eV_Å": 0}, "structure": {"cell": {"a": 6.058, "b": 5.874, "c": 6.719, "beta": 107.31}, "sites": [["Rb", "2e", 0.4505, 0.25, 0.8239], ["K", "2e", 0.8007, 0.25, 0.5027], ["Cu", "2a", 0, 0, 0], ["As", "2e", 0.2127, 0.25, 0.2516]], "relaxed_in": "r²SCAN+rVV10", "starting_structure": "a calculated one from the Open Quantum Materials Database"}, "ground_state": {"method": "r²SCAN+rVV10", "program": "dft", "energy_above_hull_meV_per_atom": 0, "magnetic_order": "none"}, "notes_on_the_results": {"notes": ["Without the coupling, neither edge is a threefold level that lies clear of the other bands, so no split-off energy is given."]}, "run_times": {"this_property": ["r²SCAN single point, 2 runs (8 atoms): 10 s (40 k-points) and 34 s (180 k-points) on 4 vCPUs (Intel Xeon).", "r²SCAN single point with band energies, 2 runs (8 atoms, 40 k-points): 17 s (bands at 32 k-points) and 25 s (bands at 113 k-points) on 4 vCPUs (Intel Xeon).", "r²SCAN+SOC single point with band energies (8 atoms, 40 k-points, with a search for the band edges over many further k-points): 9 s on 16 vCPUs (Intel Xeon).", "Together these used 8.1 vCPU-minutes."]}}